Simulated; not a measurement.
{"formula": "KLi2ScI6", "space_group": "R3", "property": "electric field gradients and quadrupole couplings", "method": {"name": "r²SCAN+rVV10", "program": "dft", "known_error": "In our tests on 74 crystals, 83 quadrupole couplings of various elements lay typically 10% from the measured ones, and within 25% four times in five, though small ones can be far off."}, "notes": ["The gradients are for atoms at rest. Vzz is the tensor's principal value of largest size. A coupling is the size of eQVzz/h, for the isotope's tabulated quadrupole moment Q (Stone, IAEA, INDC(NDS)-0833, 2021). A site's number counts its element's sites in the structure's order.", "Spin–orbit coupling is left out, which can move the gradients at and beside I. In our tests it moved some heavy elements' by next to nothing, and Bi's in Bi₂Se₃ by over half.", "The remaining notes are on the crystal's structure and ground state.", "The gap of a halide in r²SCAN+rVV10 is typically 25 to 35% too narrow, by our tests.", "With spin–orbit coupling a gap in r²SCAN+rVV10 is usually too narrow, so it needn't be nearer the real one than the gap without."], "caution": "Some of these results are doubtful; see the notes after them.", "values": {"sites": {"K": {"Vzz_1e21_V_per_m2": 0.29, "asymmetry": 0.0, "isotope": "39K", "quadrupole_coupling_size_MHz": 0.418, "highest_NQR_line_MHz": 0.209}, "Li1": {"Vzz_1e21_V_per_m2": 0.01, "asymmetry": 0.0, "isotope": "7Li", "quadrupole_coupling_size_MHz": 0.0096, "highest_NQR_line_MHz": 0.0048}, "Li2": {"Vzz_1e21_V_per_m2": -0.011, "asymmetry": 0.0, "isotope": "7Li", "quadrupole_coupling_size_MHz": 0.01, "highest_NQR_line_MHz": 0.005}, "Sc": {"Vzz_1e21_V_per_m2": 0.0}, "I1": {"Vzz_1e21_V_per_m2": 19.8, "asymmetry": 0.7, "Vzz_axis": "towards a neighbouring Sc", "isotope": "127I", "quadrupole_coupling_size_MHz": 329, "highest_NQR_line_MHz": 91.4}, "I2": {"Vzz_1e21_V_per_m2": 16.1, "asymmetry": 0.99, "isotope": "127I", "quadrupole_coupling_size_MHz": 268, "highest_NQR_line_MHz": 71.0}}}, "structure": {"cell": {"a": 7.604, "c": 21.109}, "sites": [["K", "3a", 0, 0, 0], ["Li", "3a", 0, 0, 0.1871], ["Li", "3a", 0, 0, 0.6966], ["Sc", "3a", 0, 0, 0.5131], ["I", "9b", 0.005, 0.3469, 0.1072], ["I", "9b", 0.0649, 0.7215, 0.2642]], "relaxed_in": "r²SCAN+rVV10", "starting_structure": "a calculated one from the Alexandria database"}, "ground_state": {"method": "r²SCAN+rVV10", "program": "dft", "energy_above_hull_meV_per_atom": 42, "magnetic_order": "none"}, "notes_on_the_results": {"notes": ["By Löwdin's projections, I1's p orbital along the axis of Vzz holds 1.76 electrons, and the two across it 1.89 each on average; I2's p orbital along the axis of Vzz holds 1.75 electrons, and the two across it 1.89 each on average. These counts move charge from anions to cations, so they compare only between sites with like neighbours, and to about 0.03 electron. In our tests an imbalance of under 0.2 electron followed the gradient poorly.", "At Sc, Vzz is under 0.005 in size, and is counted as zero.", "Where the asymmetry is near 1, Vzz's sign and axis say little."]}, "run_times": {"this_property": ["r²SCAN+rVV10 single point with electric field gradients (10 atoms, 5×5×5 k-mesh): 54 s on 4 vCPUs (Intel Xeon).", "r²SCAN+rVV10 single point (10 atoms, 5×5×5 k-mesh): 58 s on 4 vCPUs (Intel Xeon).", "Together these used 7.5 vCPU-minutes."]}}